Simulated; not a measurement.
{"formula": "PtTeSe4", "space_group": "C2/m", "property": "point defect", "of": {"defect": "Sb on Te's site"}, "method": {"name": "r²SCAN+rVV10 supercell at one k-point, searched from several starting structures in PBEsol, corrected for its size, and set against HSE06's band edges", "program": "VASP 6.6.1, with our DFT code for the band edges and the permittivity, and pydefect 0.10.1 for the correction"}, "notes": ["Charges from +1 to −1 were calculated, in a supercell of 48 atoms whose images lie 10.1 Å apart. There, at one mean-value k-point, away from Γ, VASP relaxed eight defect structures with PBEsol, and then, with r²SCAN+rVV10, the best at each charge that the defect held. A relaxation stops, often at its first step in the second functional, once it is predicted to gain under 4 meV more in the first or 8 meV in the second, and that gain is counted. One that runs out of steps may have up to 50 meV left. The size correction (after Kumagai and Oba) uses a static permittivity of 13 to 63 by axis, from our DFT code's perturbation theory with r²SCAN. That functional gives this crystal a direct gap of only 0.40 eV, so the permittivity is a rough one, from a coarse k-mesh that avoids the points of high symmetry.", "The remaining notes are on the crystal's structure and ground state.", "Without spin–orbit coupling, a narrow gap in r²SCAN+rVV10 of a compound of Sb, Te, Hg or Tl can be too wide as well as too narrow."], "caution": "Some of these results are doubtful; see the notes after them.", "structure": {"cell": {"a": 12.075, "b": 3.797, "c": 6.588, "beta": 101.02}, "sites": [["Pt", "2a", 0, 0, 0], ["Te", "2d", 0, 0.5, 0.5], ["Se", "4i", 0.1329, 0, 0.3474], ["Se", "4i", 0.3791, 0, 0.0923]], "relaxed_in": "r²SCAN+rVV10", "starting_structure": "a calculated one from the Open Quantum Materials Database"}, "values": {"host_band_gap_eV": 0.43, "stable_charges": [1, 0], "further_charges_may_be_stable": true, "transition_levels": [{"charges": "+1/0", "above_valence_band_eV": 0.1, "below_conduction_band_eV": 0.33}], "formation_energy_with_fermi_level_at_valence_band_top_eV": {"+1": -0.06, "0": 0.04}, "formation_energy_with_fermi_level_in_mid_gap_eV": 0.04, "growth_for_these_energies": {"favours_the_defect": "most", "chemical_potentials_from_elements_at_0_K_eV": {"Sb": -0.69, "Te": 0.0}, "in_equilibrium_with": ["the phases into which the crystal would decompose, in its place", "solid TeSe₂ from the Materials Project", "solid SbSe₂ (structure by analogy)"]}, "unpaired_electrons": {"+1": 0, "0": 1}}, "ground_state": {"method": "r²SCAN+rVV10", "program": "our DFT code", "energy_above_hull_meV_per_atom": 63, "magnetic_order": "none"}, "notes_on_the_results": {"notes": ["Aligned by the mean electrostatic potential, HSE06's valence-band top lies 0.12 eV below r²SCAN+rVV10's, and its conduction-band bottom 0.20 eV above r²SCAN+rVV10's, whose gap is 0.11 eV with the supercell's settings. These values leave out spin–orbit coupling, which widens the ground state's gap by 0.02 eV. Unless it is said below, a deep level stays put while those edges move, so its depth changes by that edge's shift.", "At a charge of −1, it has 6 Se at 2.80 to 2.84 Å, where Te had 6 Se at 2.80 Å. At a charge of 0, with one unpaired electron and 65% of the atoms' spin on one Sb and six Se, it has 6 Se at 2.77 Å, where Te had 6 Se at 2.80 Å. At a charge of +1, it has 6 Se at 2.71 Å, where Te had 6 Se at 2.80 Å.", "These energies put the crystal 63 meV per atom above its competing phases of other formulas, so it is taken as level with them, which narrows the chemical potentials' range or fixes them.", "At a charge of −1 the defect can capture a hole from the valence-band top, which frees 0.24 eV. Its luminescence isn't settled, since its level (0/−1) turns on whether one of its orbitals moves with a band edge, which is in doubt, so these numbers are only for information. The atoms then move, by 1.7 amu^½ Å in mass-weighted distance, and give 0.13 eV to phonons, so the emission peaks at 0.11 eV. Of that relaxation, 0.05 eV is the correction for the cell's size, mostly for the ions' polarisation beyond it. The motion and its forces are only those within the cell. By the forces that set off that motion, the phonons' mean energy is 19 meV, and so the Huang–Rhys factor is 6.9. That makes the band 0.12 eV wide at half its height in the cold, and 0.20 eV at 300 K. The two states' parabolas cross 0.03 eV up, which is the classical barrier to capture without light. Any error in HSE06's gap passes into these energies.", "This method has missed carriers that trap themselves on low-spin Co in its oxides, so it may miss one on Pt here, and a level near a band edge may in truth be deeper. Not every starting structure settled in the search for a distortion that traps a hole at a charge of −1, so a lower state at a charge of 0 may have been missed.", "The energy at a charge of −1 turns on whether one of its orbitals shifts with a band edge from r²SCAN to HSE06, so neither that nor its levels are settled. Whether a charge more negative than 0 is stable isn't known, since that turns on an energy that this method can't give.", "These numbers aren't settled, and are only for information. With the Fermi level at the valence-band top, the formation energy came out at 0.28 eV at a charge of −1. Counted from the valence-band top, the runs put the level (0/−1) at 0.24 eV.", "With the Fermi level less than 0.06 eV above the valence-band top its energy is below zero, so it would form until it had pushed the Fermi level back. No growth is in equilibrium with so unstable a crystal. Its own atoms' chemical potentials are on average 0.06 eV higher than those that are used, and one element's may be many times that, which would shift the formation energies, but not the levels.", "The level (+1/0) lies inside r²SCAN's own valence band, and would leave the gap if it moved with that edge to HSE06's. The level (+1/0) lies so near the valence-band top that the charge +1 may not be stable. Only the nearest neighbours are listed, so longer bonds may be left out.", "The remaining notes are on the crystal's structure and ground state.", "The crystal's relaxation began in space group P-1 with 6 atoms in the primitive cell, and ended within 0.03 Å of the higher symmetry of space group C2/m."], "on_the_method": {"known_error": "Twenty donors' levels were 0.15 eV from measured ones on average, but the seven deeper than 0.1 eV were 0.4 off and the worst 1.4; formation energies were 0.5 eV off for Schottky and Frenkel pairs, nearly all in halides, and a like calculation of neutral oxygen vacancies was 0.8 eV off."}}, "run_times": {"this_property": ["Our DFT code, r²SCAN single point, 2 runs (6 atoms): 6 s (72 k-points) and 15 s (288 k-points) on 4 vCPUs (AMD EPYC).", "Our DFT code, r²SCAN single point with band energies (6 atoms, 160 k-points, bands at 390 k-points): 10 s on 16 vCPUs (AMD EPYC).", "Our DFT code, r²SCAN single point with band energies, 2 runs (6 atoms, 160 k-points): 14 s (bands at 91 k-points) and 14 s (bands at 90 k-points) on 4 vCPUs (AMD EPYC).", "Our DFT code, HSE06 single point with band energies, 3 runs (6 atoms, 112 k-points): from 3.0 min (bands at 9 k-points) to 4.0 min (bands at 14 k-points) on 16 vCPUs (AMD EPYC), summing to 10 min.", "Our DFT code, HSE06 single point (6 atoms, 112 k-points): 87 s on 16 vCPUs (AMD EPYC).", "Our DFT code, r²SCAN single point with band energies (6 atoms, 128 k-points, bands at 4 k-points): 10 s on 4 vCPUs (AMD EPYC).", "Our DFT code, r²SCAN DFPT permittivity and Born charges with their ground state (6 atoms, 72 k-points): 91 s on 16 vCPUs (AMD EPYC).", "Our DFT code, r²SCAN DFPT Γ-point phonons with their ground state (6 atoms, 72 k-points): 4.5 min on 16 vCPUs (AMD EPYC).", "pydefect, finite-size charge corrections, 9 runs: 2 to 4 s each on 4 vCPUs, summing to 23 s.", "Its runs, timed or not, include those on the perfect crystal, and any on an element, but not those behind its hull of competing phases."]}}